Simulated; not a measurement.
{"formula": "MnCmOTe2", "space_group": "C2/m", "property": "electric field gradients and quadrupole couplings", "method": {"name": "r²SCAN", "program": "dft", "known_error": "In our tests on 74 crystals, none a known magnet or with a U, 83 quadrupole couplings lay typically 10% from the measured ones, but small ones can be far off, and in four salts with nearly degenerate d orbitals Fe's Mössbauer splittings were mostly 1.6 to 3 times too large."}, "notes": ["The gradients are for atoms at rest. Vzz is the tensor's principal value of largest size. A coupling is the size of eQVzz/h, for the isotope's tabulated quadrupole moment Q (Stone, IAEA, INDC(NDS)-0833, 2021). A site's number counts its element's sites in the structure's order.", "Spin–orbit coupling is left out, which can move the gradients at and beside Cm and Te. In our tests it moved some heavy elements' by next to nothing, and Bi's in Bi₂Se₃ by over half.", "The remaining notes are on the crystal's structure and ground state.", "Nearly all the compounds of Cm from which the hull is built are copies of like elements' compounds, so a missing competing phase is likelier than usual.", "r²SCAN can give a metal moments that are too large, or that the real one lacks, and can choose the wrong order."], "caution": "Some of these results are doubtful; see the notes after them.", "values": {"sites": {"Mn1": {"Vzz_1e21_V_per_m2": 3.4, "asymmetry": 0.21, "Vzz_axis": "towards a neighbouring Te", "isotope": "55Mn", "quadrupole_coupling_size_MHz": 27.1, "highest_NQR_line_MHz": 8.07}, "Mn2": {"Vzz_1e21_V_per_m2": -4.19, "asymmetry": 0.26, "Vzz_axis": "towards a neighbouring O", "isotope": "55Mn", "quadrupole_coupling_size_MHz": 33.5, "highest_NQR_line_MHz": 9.91}, "Cm": {"Vzz_1e21_V_per_m2": null}, "O": {"Vzz_1e21_V_per_m2": 1.89, "asymmetry": 0.35, "isotope": "17O", "quadrupole_coupling_size_MHz": 1.17, "highest_NQR_line_MHz": 0.344}, "Te1": {"Vzz_1e21_V_per_m2": 12.8, "asymmetry": 0.54}, "Te2": {"Vzz_1e21_V_per_m2": -23.4, "asymmetry": 0.75}}}, "structure": {"cell": {"a": 12.056, "b": 3.984, "c": 9.545, "beta": 94.25}, "sites": [["Mn", "2a", 0, 0, 0], ["Mn", "2d", 0, 0.5, 0.5], ["Cm", "4i", 0.2198, 0, 0.343], ["O", "4i", 0.3277, 0, 0.5519], ["Te", "4i", 0.0561, 0, 0.7065], ["Te", "4i", 0.3517, 0, 0.943]], "relaxed_in": "r²SCAN", "starting_structure": "a guess, made by putting other elements into another crystal's structure, with its cell estimated from like compounds, by learned potentials and a fit to DFT's volumes"}, "ground_state": {"method": "r²SCAN", "program": "dft", "energy_above_hull_meV_per_atom": 93, "magnetic_order": "ferrimagnetic", "kind_of_order_is_decided_in_this_method": false}, "notes_on_the_results": {"notes": ["In 10²¹ V/m², Vzz comes out as +42.1 (asymmetry 0.65) at Cm. That isn't given as a value, since the f shell may be partly filled, and this calculation can't be relied on for which of its orbitals are filled.", "By Löwdin's projections, Mn1's d orbitals hold 5.47 electrons, and dxy + dx²−y² − (dxz + dyz)/2 − dz² is +0.05, with z along the axis of Vzz; Mn2's d orbitals hold 5.34 electrons, and dxy + dx²−y² − (dxz + dyz)/2 − dz² is +0.01, with z along the axis of Vzz. These counts move charge from anions to cations, so they compare only between sites with like neighbours, and to about 0.03 electron. A positive imbalance makes Vzz more positive, but uneven p orbitals, which aren't counted, often outweigh it.", "At O, Te1 and Te2, a coarser mesh of k-points may change the gradient by up to a quarter, or by 0.04 × 10²¹ V/m² where it is small.", "The gradients are those of the magnetic state, whose order, uneven filling of the orbitals or slight distortion can give a site a gradient or an asymmetry that the structure's symmetry forbids. Where it makes a site's atoms differ, the largest is given. Vzz runs from +1.78 to +1.89 at O and from −23.4 to −22.4 at Te2. An NQR line leaves out the hyperfine field of that order, which would split it.", "The remaining notes are on the crystal's structure and ground state.", "The magnetic order is undecided, since the lowest states are too close to rank with confidence.", "In its magnetic order, a distortion shifts atoms by up to 0.02 Å, which is averaged out in the structure that is given."]}, "run_times": {"this_property": ["r²SCAN single point with electric field gradients, 2 runs (10 atoms, spin-polarised): 3.8 min (800 k-points) and 7.4 min (1,764 k-points) on 16 vCPUs (Intel Xeon).", "r²SCAN single point (10 atoms, 432 k-points, spin-polarised): 2.7 min on 16 vCPUs (Intel Xeon).", "Together these used 3.7 vCPU-hours."]}}